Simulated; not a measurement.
{"formula": "AgCu2MnS4", "space_group": "I-42m", "property": "plasma frequency and Fermi velocity", "method": {"name": "r²SCAN", "program": "The DFT code and BoltzTraP2 26.3.1", "known_error": "In our tests on 28 metals, its plasma frequencies missed the measured ones by 13% in the median and were mostly too high, most of all in the magnets Fe and FeSn, at 1.7 and 2.6 times the measured."}, "notes": ["BoltzTraP2 interpolated the bands from 2266 irreducible k-points. The sums over the Fermi surface are at 300 K, without spin–orbit coupling. The plasma frequency is Drude's, unscreened. All electrons are taken to have one mean free path λ, which isn't calculated. Correlations that make electrons heavier are left out.", "These are the figures of the magnetic order that is given, and can change much with that order.", "The remaining notes are on the crystal's structure and ground state.", "Without a U, r²SCAN can turn an insulating sulfide or selenide with moments into a metal, as r²SCAN did GaV₄S₈ in our tests, though most such metals had no gap in HSE06 either.", "r²SCAN can give a metal moments that are too large, or that the real one lacks, and can choose the wrong order."], "values": {"plasma_frequency_eV": 2.66, "rms_fermi_velocity_1e5_m_per_s": 3.21, "resistivity_times_mean_free_path_1e-16_ohm_m2": 24.5, "lowest_plasma_frequency_eV": 2.57, "highest_plasma_frequency_eV": 2.83, "resistivity_times_mean_free_path_along_best_axis_1e-16_ohm_m2": 23.4, "resistivity_times_mean_free_path_along_worst_axis_1e-16_ohm_m2": 25.0, "spin_polarisation_of_current_percent": 100}, "structure": {"cell": {"a": 5.406, "c": 10.382}, "sites": [["Ag", "2a", 0, 0, 0], ["Cu", "4d", 0, 0.5, 0.25], ["Mn", "2b", 0, 0, 0.5], ["S", "8i", 0.2276, 0.2276, 0.3658]], "relaxed_in": "r²SCAN", "starting_structure": "a calculated one from the Alexandria database"}, "ground_state": {"method": "r²SCAN", "program": "dft", "energy_above_hull_meV_per_atom": 66, "magnetic_order": "ferrimagnetic"}, "notes_on_the_results": {"notes": ["The plasma frequency is 2.57 eV in the ab plane and 2.83 along c, with a root mean square of 2.66.", "The resistivity times λ is 25.0 × 10⁻¹⁶ Ω m² in the ab plane and 23.4 along c, with a harmonic mean of 24.5.", "The mean plasma frequency is 2.66 eV for the majority spin and 0.10 eV for the minority spin, which add in squares. In these sums the two spins have 0.49 and 0.00 states per eV and atom. With one relaxation time, the current's spin polarisation is 100%, in favour of the majority spin."]}, "run_times": {"this_property": ["r²SCAN single point with band energies, 13 runs (8 atoms, 600 k-points, spin-polarised): from 17 s (bands at 66 k-points) to 50 s (bands at 426 k-points) on 16 vCPUs (AMD EPYC), summing to 7.8 min.", "BoltzTraP2, band interpolation and Boltzmann transport, 5 runs (8 atoms): from 4 s (11 bands, 330 irreducible k-points) to 40 s (11 bands, 2,266 irreducible k-points) on 4 vCPUs (AMD EPYC), summing to 65 s.", "Together these used 2.2 vCPU-hours."]}}